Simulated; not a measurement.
{"material": "amorphous AlN", "defect": "Yb in place of Al", "method": "These results are calculated by density functional theory, in the hybrid HSE06 unless a key names another functional. The film is modelled by 6 periodic cells, with no surface, which were chosen from 12 for a low energy and a wide gap. First the learned potential PET-MAD-S 1.6 quenched them from the melt at about 100 K/ps, with springs to keep hot anions from pairing. r²SCAN then aged each by keeping whichever of over 100 local disturbances lowered it, and r²SCAN+rVV10 relaxed it to zero stress. Plain r²SCAN then relaxed its atoms once more. Each site is a random Al atom of a cell. The film only relaxes about the defect, and isn't melted or annealed with it, so an impurity that was there during growth may be bonded otherwise. Our plane-wave PAW DFT code relaxed each charge at fixed volume and spin, first in r²SCAN (500 eV) from distorted starts and from the neighbouring charges' structures, and then in HSE06 (450 eV) from the best of those, at the k-point (¼, ¼, ¼), with Γ too for the band edges. Spin–orbit coupling and zero-point motion are left out. Charged cells have Kumagai and Oba's correction, and vertical levels that of Gake et al., both in our own code, with the film's dielectric constants from perturbation theory in r²SCAN, at Γ in one to three of its cells.", "known_error": "In our tests, mostly on vacancies, H and main-group guests in oxides and nitrides, a site's thermodynamic level in HSE06 moved by 0.05 eV in VASP at the same structures (root mean square), by 0.2 in a cell four times as large, and by 0.2 with 60% more starts, which moved a mean of six sites by 0.1. Most hardly moved, and a few by 1 eV or more. Those starts moved HSE06's vertical levels by 0.4 eV, and formation energies in both HSE06 and r²SCAN by 0.2, apart from two sites in Si₃N₄. Where we compared them, HSE06's gaps of such cells lay from about 1.5 eV under measured ones (SiO₂ and AlN) to about 1 over (Nb₂O₅), so whether a level near an edge is in a real film's gap isn't settled.", "check_against_measurements": "We found no measured level of an identified defect in an amorphous nitride. In HSE06, eleven vertical levels in amorphous oxides were 0.9 eV from measured absorption, photoemission and detrapping energies (root mean square), which misses our bar of 0.6, though an absorption also has the attraction that these leave out. The error in a change was 1.2 eV, against 2.1 for predicting none. HSE06's thermodynamic levels in two silicate glasses failed against redox potentials in melts: under 80% of pairs were in order, and changes were worse than predicting none. A melt compensates each charge and these cells don't, and the errors follow the defect's charge, by about 1 eV for each unit.", "warnings": ["Where a relaxed state has an unpaired hole on the film's anions, its spin was only tried parallel to the 4f shell's."], "definitions": "A level is the Fermi level at which two relaxed charges are equal in energy, whatever barrier lies between them. A vertical level keeps the atoms of its first charge, and has no attraction between electron and hole. Each method's edges are its own highest filled and lowest empty levels of the same cell with nothing added. They can be tail states, and they and the film's own traps can lie on the miscoordinated atoms that a fast quench leaves. U is the level at which a charge gains an electron less that at which it loses one. It is given only at sites where every carrier is on or beside the defect, and the spin on the Yb changes in both steps with no bond between anions made or broken, so its mean needn't be the difference of the mean levels. A carrier counts as spread if under about half of it lies in a sphere of 15 atoms' volume. So small a cell can't hold a shallow, hydrogen-like state. A state with no unpaired electron is spin-restricted. Each method has its own state of each charge, which is the lowest that it found, except that one with a spread carrier has to be 0.7 eV lower to count, and one with a carrier trapped elsewhere 0.5 eV. Charges that weren't tried can be lower, as the film itself can trap further carriers. A bond is any contact within 0.45 Å of the covalent radii's sum that no third atom bridges at over 80°. Formation energies have the Fermi level at the method's own valence edge, and exchange atoms with fcc Yb and fcc Al. They leave out what the glass itself gained, where undoing the defect shows a gain. If the Yb held all the change, its formal valence would be the charge plus 3. An atom's spin or share is that in its Voronoi cell.", "charges_tried": ["+1", "0", "−1"], "site": "1 of 6", "place_angstrom": [7.05, 6.81, 0.55], "bonds_of_the_Al_that_was_there_in_r2scan": "N at 1.80, N at 1.86, N at 1.86, N at 1.93 Å", "the_host_cells_atoms_by_number_of_bonds_in_r2scan": {"Al": {"3": 3, "4": 49, "5": 2}, "N": {"3": 2, "4": 51, "5": 1}}, "structure_before_relaxing_made_from_the_r2scan_host": {"lattice_angstrom": [[10.972, -0.127, -0.09], [-0.129, 10.337, -0.141], [-0.092, -0.14, 10.443]], "positions_angstrom": {"Al1": [5.47, 5.63, 4.34], "Al2": [7.01, 1.34, 4.86], "Al3": [6.74, 2.03, 1.72], "Al4": [10.19, 6.32, 4.29], "Al5": [3.84, 8.6, 9.27], "Al6": [10.75, 4.83, 9.37], "Al7": [0.8, 8.57, 9.4], "Al8": [9.38, 4.44, 1.67], "Al9": [1.65, 6.93, 5.14], "Al10": [2.84, 5.23, 2.66], "Al11": [7.99, 4.62, 7.83], "Al12": [0.64, 9.15, 3.95], "Al13": [5.4, 4.92, 1.94], "Al14": [9.89, 7.21, 7.39], "Al15": [7.62, 1.52, 7.86], "Al16": [5.3, 0.27, 7.46], "Al17": [8.82, 9.22, 3.79], "Al18": [3.38, 9.88, 4.87], "Al19": [5.1, 5.78, 8.97], "Al20": [0.51, 3.76, 3.93], "Al21": [2.85, 6.71, 0.05], "Al22": [0.71, 2.56, 0.64], "Al23": [5.67, 0.58, 10.02], "Al24": [2.01, 1.23, 3.03], "Al25": [10.78, 9.93, 0.9], "Al26": [3.81, 2.55, 0.87], "Al27": [4.61, 7.52, 6.63], "Al28": [10.83, 4.55, 6.49], "Al29": [7.0, 8.49, 8.48], "Al30": [8.34, 4.03, 4.35], "Al31": [1.98, 2.13, 6.27], "Al32": [9.34, 7.15, -0.18], "Al33": [4.79, 7.89, 2.25], "Al34": [5.08, 0.34, 2.57], "Al35": [6.36, 3.67, 9.68], "Al36": [7.57, 9.3, 1.2], "Al37": [2.52, 3.76, 8.76], "Al38": [2.58, 9.75, 1.14], "Al39": [0.64, 7.19, 1.79], "Al40": [4.37, 2.76, 3.86], "Al41": [7.81, 6.54, 2.83], "Al42": [3.14, 4.66, 5.68], "Al43": [10.6, 0.41, 8.47], "Al44": [9.1, 2.41, 10.29], "Al45": [0.74, 9.64, 6.51], "Al46": [8.67, 9.6, 6.28], "Al47": [2.26, 6.15, 7.94], "Al48": [7.73, 6.75, 5.73], "Al49": [2.4, 0.83, 9.16], "Al50": [5.85, 8.85, 4.79], "Al51": [9.99, 1.54, 5.62], "Al52": [9.47, 1.6, 2.7], "Al53": [5.18, 3.38, 6.76], "N54": [8.71, 6.1, 1.23], "N55": [3.77, 8.3, 0.71], "N56": [3.51, 0.99, 1.84], "N57": [4.13, 0.13, 9.01], "N58": [1.88, 8.89, 5.3], "N59": [8.19, 7.98, 7.05], "N60": [5.94, 7.04, 5.39], "N61": [6.19, 1.79, 6.59], "N62": [10.28, 0.98, 10.23], "N63": [6.8, 0.02, 8.61], "N64": [6.06, 4.54, 7.99], "N65": [1.33, 0.89, 7.56], "N66": [0.32, 3.02, 5.7], "N67": [9.24, 0.91, 7.22], "N68": [8.5, 4.9, 6.07], "N69": [7.76, 8.08, 10.09], "N70": [6.0, 5.39, 0.2], "N71": [1.4, 10.07, 10.19], "N72": [8.68, 7.36, 4.2], "N73": [1.93, 4.93, 4.28], "N74": [0.96, 4.72, 8.14], "N75": [0.52, 7.38, 3.55], "N76": [1.17, 9.91, 2.4], "N77": [2.24, 7.64, 8.94], "N78": [10.5, 3.85, 0.26], "N79": [7.4, 9.87, 4.85], "N80": [2.93, 1.44, 4.68], "N81": [0.0, 6.48, 6.11], "N82": [4.41, 6.22, 2.89], "N83": [2.27, 2.5, 10.09], "N84": [6.92, 4.95, 3.31], "N85": [10.84, 8.04, 0.34], "N86": [8.68, 2.14, 4.41], "N87": [3.38, 5.31, 9.24], "N88": [8.44, 2.71, 1.56], "N89": [4.63, 9.35, 6.15], "N90": [3.94, 3.73, 2.26], "N91": [9.92, 4.64, 3.47], "N92": [5.26, 7.59, 8.43], "N93": [9.4, 5.9, 8.72], "N94": [4.79, 4.11, 5.09], "N95": [5.9, 1.79, 3.42], "N96": [3.23, 3.27, 7.09], "N97": [8.01, 3.02, 8.94], "N98": [3.1, 6.41, 6.32], "N99": [10.26, 9.9, 5.0], "N100": [9.12, 10.03, 2.12], "N101": [0.51, 2.34, 2.6], "N102": [4.54, 9.26, 3.49], "N103": [6.39, 0.22, 1.23], "N104": [1.79, 5.93, 1.28], "N105": [6.67, 7.82, 2.07], "N106": [5.6, 2.51, 0.18], "N107": [10.71, 8.84, 7.85], "Yb108": [7.05, 6.81, 0.55]}}, "gap_in_hse06_ev": 3.72, "gap_in_r2scan_ev": 2.96, "levels": [{"charges": "+1/0", "above_valence_edge_in_hse06_ev": 0.63, "below_conduction_edge_in_hse06_ev": 3.09, "above_valence_edge_in_r2scan_ev": 0.13, "notes_on_hse06": ["Here a carrier lies mainly on the film's atoms beyond the defect's first neighbours at charge +1, in a trap that the film has anyway or that the defect made."]}, {"charges": "0/−1", "above_valence_edge_in_hse06_ev": 3.19, "below_conduction_edge_in_hse06_ev": 0.54, "above_valence_edge_in_r2scan_ev": 2.05}], "vertical_levels": [{"from_charge": "0", "to_charge": "−1", "above_valence_edge_in_hse06_ev": 4.03, "below_conduction_edge_in_hse06_ev": -0.3, "notes_on_hse06": ["Here it lies within the conduction band."]}, {"from_charge": "−1", "to_charge": "0", "above_valence_edge_in_hse06_ev": 2.43, "below_conduction_edge_in_hse06_ev": 1.29}], "states_in_hse06": [{"charge": "+1", "unpaired_electrons": 2, "carriers": "some trapped elsewhere in the film", "lowest_of_the_charges_tried_at_fermi_levels": "below 0.63 eV", "formation_energy_in_r2scan_ev": 1.45, "correction_included_in_hse06_ev": 0.46, "bonds_of_the_added_Yb": "N at 2.12, N at 2.16, N at 2.17, N at 2.33, N at 2.39 Å", "atoms_with_most_spin": [{"atom": "Yb108", "spin": 0.99}, {"atom": "N71", "spin": 0.69, "from_the_added_atom_angstrom": 5.1, "bonds": "Al at 1.82, Al at 1.84, Al at 1.86 Å"}], "other_minima": [{"uncorrected_energy_over_this_in_hse06_ev": 0.14, "unpaired_electrons": 2}, {"uncorrected_energy_over_this_in_hse06_ev": 0.63, "unpaired_electrons": 2, "carriers": "on or beside the defect"}], "unpaired_electrons_tried_in_either_method": [0, 2], "starts": {"HSE06": 3, "r²SCAN": 15}, "largest_force_ev_per_angstrom": 0.02, "relaxed_positions_of_atoms_that_moved_over_0.15_angstrom": {"Al19": [5.02, 5.6, 8.87], "Al25": [10.61, 9.85, 1.03], "Al32": [9.17, 7.16, -0.14], "Al33": [4.71, 7.92, 2.49], "Al39": [0.2, 6.95, 1.76], "Al41": [7.84, 6.57, 2.68], "N54": [9.22, 6.18, 1.42], "N62": [10.44, 0.87, 10.27], "N69": [7.77, 8.27, 10.12], "N71": [1.63, 9.96, 10.03], "N105": [6.67, 7.97, 2.26], "Yb108": [6.03, 7.44, 0.26]}}, {"charge": "0", "unpaired_electrons": 1, "carriers": "on or beside the defect", "lowest_of_the_charges_tried_at_fermi_levels": "above 0.63 eV and below 3.19 eV", "formation_energy_in_r2scan_ev": 1.59, "bonds_of_the_added_Yb": "N at 2.14, N at 2.17, N at 2.20, N at 2.27, N at 2.36 Å", "atoms_with_most_spin": [{"atom": "Yb108", "spin": 0.98}], "unpaired_electrons_tried_in_either_method": [1], "starts": {"HSE06": 2, "r²SCAN": 9}, "largest_force_ev_per_angstrom": 0.036, "relaxed_positions_of_atoms_that_moved_over_0.15_angstrom": {"Al5": [3.39, 8.84, 9.35], "Al19": [5.05, 5.62, 8.84], "Al25": [10.62, 9.88, 1.02], "Al32": [9.17, 7.18, -0.14], "Al33": [4.69, 7.91, 2.49], "Al39": [0.21, 6.96, 1.75], "Al41": [7.83, 6.58, 2.67], "N54": [9.23, 6.19, 1.43], "N62": [10.4, 0.9, 10.27], "N69": [7.76, 8.27, 10.12], "N71": [1.79, 9.88, 10.01], "N77": [2.1, 7.53, 8.97], "N105": [6.65, 7.98, 2.24], "Yb108": [5.96, 7.49, 0.21]}}, {"charge": "−1", "unpaired_electrons": 0, "carriers": "on or beside the defect", "lowest_of_the_charges_tried_at_fermi_levels": "above 3.19 eV", "formation_energy_in_r2scan_ev": 3.64, "correction_included_in_hse06_ev": -0.1, "bonds_of_the_added_Yb": "N at 2.18, N at 2.23, N at 2.27, N at 2.39, N at 2.46 Å", "unpaired_electrons_tried_in_either_method": [0], "starts": {"HSE06": 1, "r²SCAN": 10}, "largest_force_ev_per_angstrom": 0.043, "relaxed_positions_of_atoms_that_moved_over_0.15_angstrom": {"Al19": [5.06, 5.64, 8.91], "Al32": [9.2, 7.19, -0.12], "Al33": [4.73, 7.94, 2.44], "Al39": [0.23, 6.96, 1.77], "N54": [9.22, 6.21, 1.45], "N69": [7.85, 8.33, 10.1], "N105": [6.71, 8.06, 2.36], "Yb108": [6.06, 7.45, 0.27]}}]}